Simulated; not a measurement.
{"formula": "NaGeTaO5", "space_group": "C2/c", "property": "effective masses", "method": {"name": "r²SCAN without spin–orbit coupling or phonons, as the bare bands' conductivity masses, averaged over each edge's carriers at 300 K", "program": "The DFT code and BoltzTraP2 26.3.1", "known_error": "We have no test on bands as narrow as its holes', whose masses depend strongly on the functional, and whose real carriers often hop as small polarons, while in our tests the electrons' masses of 12 semiconductors were 8% off HSE06's."}, "notes": ["A carrier's mass is the harmonic mean over directions.", "The distance to the next band is the least at one k-point, among the states within 0.1 eV of the edge.", "Spin–orbit coupling on its heavy atoms can change the masses markedly.", "Coordinates of k are in the reciprocal axes of the conventional cell.", "The remaining notes are on the crystal's structure and ground state.", "In a wide-gap oxide of Ti, V, Nb, Ta, Mo or W, the gap in r²SCAN is typically 0 to 15% below the measured edge of absorption, by our tests."], "values": {"electron_mass_mₑ": 0.78, "electron_masses_by_direction_mₑ": {"at 10° from c": 0.54, "along b": 0.9, "at 10° from the normal to the bc plane": 1.1}, "electron_density_of_states_mass_mₑ": 0.77, "effective_density_of_conduction_states_at_300_K_per_cm3": 1.7e+19, "conduction_bottom_at": "Γ", "distance_to_the_next_conduction_band_eV": 0.53, "hole_mass_mₑ": 5.3, "hole_masses_by_direction_mₑ": {"at 14° from the normal to the ab plane": 3.1, "at 14° from a": 8.0, "along b": 8.3}, "hole_density_of_states_mass_mₑ": 9.3, "effective_density_of_valence_states_at_300_K_per_cm3": 7.2e+20, "valence_top_at": "near k = (0.22, 0, −0.13)", "distance_to_the_next_valence_band_eV": 0.01}, "structure": {"cell": {"a": 6.855, "b": 8.912, "c": 7.413, "beta": 114.88}, "sites": [["Na", "4e", 0, 0.3263, 0.25], ["Ge", "4e", 0, 0.6821, 0.25], ["Ta", "4a", 0, 0, 0], ["O", "4e", 0, 0.0665, 0.25], ["O", "8f", 0.0972, 0.206, 0.6116], ["O", "8f", 0.1957, 0.4393, 0.9108]], "relaxed_in": "r²SCAN", "starting_structure": "a measured one from the Crystallography Open Database"}, "ground_state": {"method": "r²SCAN", "program": "dft", "energy_above_hull_meV_per_atom": 0, "magnetic_order": "none"}, "notes_on_the_results": {"notes": ["The valence band comes within 0.02 eV of its top at Γ too.", "The remaining notes are on the crystal's structure and ground state.", "The crystal's relaxation began in space group P2_1/c with 32 atoms in the primitive cell, and ended within 0.03 Å of the higher symmetry of space group C2/c."]}, "run_times": {"this_property": ["r²SCAN single point with band energies, 5 runs (16 atoms, 48 k-points): from 9 s (bands at 86 k-points) to 14 s (bands at 320 k-points) on 16 vCPUs (AMD EPYC), summing to 60 s.", "r²SCAN single point with band energies (16 atoms, 48 k-points, bands at 1 k-point): 10 s on 4 vCPUs (AMD EPYC).", "BoltzTraP2, band interpolation and Boltzmann transport (16 atoms, 7 bands, 602 irreducible k-points): 10 s on 4 vCPUs (AMD EPYC).", "Together these used 17 vCPU-minutes."]}}